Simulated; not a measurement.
{"formula": "Y7PBr12", "space_group": "R-3", "property": "effective masses", "method": {"name": "r²SCAN+rVV10 without spin–orbit coupling or phonons, as the bare bands' conductivity masses, averaged over each edge's carriers at 300 K", "program": "The DFT code and BoltzTraP2 26.3.1", "known_error": "Our tests don't cover masses that fail their checks, or that are from a gap under 0.1 eV."}, "caution": "Some of these results are doubtful; see the notes after them.", "structure": {"cell": {"a": 14.431, "c": 9.726}, "sites": [["Y", "3a", 0, 0, 0], ["Y", "18f", 0.0467, 0.1664, 0.3483], ["P", "3b", 0, 0, 0.5], ["Br", "18f", 0.0202, 0.5877, 0.1652], ["Br", "18f", 0.0515, 0.1837, 0.8401]], "relaxed_in": "r²SCAN+rVV10", "starting_structure": "a calculated one from the Alexandria database"}, "values": {"electron_mass_mₑ": null, "hole_mass_mₑ": null}, "ground_state": {"method": "r²SCAN+rVV10", "program": "dft", "energy_above_hull_meV_per_atom": 3, "magnetic_order": "none"}, "notes_on_the_results": {"notes": ["Carrier masses, by BoltzTraP2 on the DFT code's bands in r²SCAN+rVV10 without spin–orbit coupling, whose gap is 0.07 eV. They are averaged over the carriers in all of a band edge's valleys at 300 K, with one relaxation time. Below, k is in the reciprocal axes of the conventional cell. The figures in these notes are only a guide, and aren't given as values.", "Electrons, whose edge lies at the zone-boundary point k = (0.5, 0, 0.5): 4.00 mₑ in the ab plane and 0.25 along c, with a harmonic mean of 0.66. Their density-of-states mass, with all bands and valleys, is 2.72 mₑ. At the edge's own wavevector, the next band lies 0.46 eV higher. Among the states within 0.1 eV of the edge, that vertical distance falls to about 0.38 eV.", "Holes, whose edge lies at the zone-boundary point k = (0.5, 0, 0.5): 0.76 mₑ in the ab plane and 0.60 along c, with a harmonic mean of 0.70. Their density-of-states mass, with all bands and valleys, is 1.68 mₑ. At the edge's own wavevector, the next band lies 0.36 eV lower. Among the states within 0.1 eV of the edge, that vertical distance falls to about 0.14 eV.", "With a gap under 0.1 eV the masses are unsure, since a slight error in the levels could close it, or change a light mass greatly.", "The remaining notes are on the crystal's structure and ground state.", "In r²SCAN+rVV10, a gap as narrow as this crystal's is often half the real one, or less."]}, "run_times": {"this_property": ["r²SCAN+rVV10 single point with band energies, 6 runs (20 atoms, 54 k-points): from 6 s (bands at 23 k-points) to 1.7 min (bands at 320 k-points) on 16 vCPUs, summing to 3.2 min.", "BoltzTraP2, band interpolation and Boltzmann transport (20 atoms, 6 bands, 697 irreducible k-points): 18 s on 4 vCPUs (AMD EPYC).", "Together these used 52 vCPU-minutes."]}}